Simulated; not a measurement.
{"conductor": "Rh (fcc)", "boundary": "Σ11 (113)[1-10] symmetric tilt boundary", "disorientation_deg": 50.5, "guest": "Si", "series": ["The resistance that guests add to the Σ11 (113)[1-10] symmetric tilt boundary of Rh (fcc)", "The resistance that Si adds to conductors' grain boundaries"], "method": "Landauer transmission at zero bias between two semi-infinite perfect crystals, from plane-wave PAW DFT in our DFT code, in r²SCAN, PBEsol and LAK (the meta-GGA of Lebeda, Aschebrock and Kümmel), all on one structure. The junction's potential comes from a slab of 45 atoms, with about 15 Å or more of each crystal, k-points that span 38 Å or more, a Gaussian smearing of 0.1 eV and no search for lower electronic states. Each crystal's potential comes from a bulk run of its own. The plane waves fade out smoothly around 450 eV in r²SCAN, 360 eV in PBEsol and 570 eV in LAK. The conductance per area, G, is averaged over the electrons' energies at 300 K, with the atoms at rest, and is summed over 1,026 inequivalent k-points in r²SCAN, which the program refined. With G₁ and G₂ the perfect crystals' ballistic conductances, the specific resistance is 1/G − (1/G₁ + 1/G₂)/2, a formula that takes the arriving electrons' directions to be randomised. 1 fΩ m² is 10⁻¹⁵ Ω m². Those sizes and methods are of the cell with 8.35 guests per nm². The clean boundary has the same cutoffs, in its own repeat.", "structure_found_by": "The clean boundary is flat, ordered and at 0 K. 3,020 trials on interatomic potentials, ranked by the learned potential PET-MAD, proposed its forms. r²SCAN relaxed the best in a periodic bicrystal, whose boundaries are about 14 Å apart, and this is the lowest that ended soundly, or the simplest that ties with it. It was then set between two perfect crystals at r²SCAN's lattice, which were held at the offset of that bicrystal's grains, and r²SCAN relaxed the 22 Å between them again, in a slab with about 7 Å or more of each. At 1.19 guests per nm², a learned potential proposed the guest's sites, r²SCAN relaxed 5 of them, and the lowest sound one was taken. Each denser cell starts from that site in a smaller repeat, with no new search, so it needn't be the lowest form at its coverage, and whether it would form wasn't calculated. Every cell was relaxed as a bicrystal with guests at one of its two boundaries, whose grains could part and slide, and then between perfect crystals as the clean one was. The guests are an ordered array, and not a random one. The dilute guest had no moment over 0.1 μB, so no cell has spin.", "tests": "On 15 ordered grain boundaries in 11 conductors, 25 Å of each crystal in the slab changed the resistance by at most 0.5%. Relaxing a region about 10 Å thicker around each of those boundaries changed its resistance by at most 2%. As a second code, SIESTA with TBtrans repeated 200 of our smaller ordered boundaries in PBEsol, on the same structures and by the same formula. Of those, 95 had a guest, and 183 were drawn at random. It gave no result on 2 more. Our DFT code's whole resistance differed from SIESTA's by a median 1.3%, and by at most 20%. In seven null tests, in which the guest was the host's own atom in a shaken supercell, the resistance came within 1.5% of the clean boundary's, and our margin for a real change is twice that. Without the refined run, what the guests add in the main method moved by a median 0.2% of the clean boundary's resistance, and by at most 3%, in 51 cells of 19 cases. A null test at copper's coherent twin was then 3.6% off, so without that run the margin is 7% at a boundary that reflects under a tenth.", "lab_check": "We found no usable measurement of what a known amount of an impurity adds to a boundary's resistance. On elemental metals' clean boundaries this method missed its lab check, as in earlier studies, since real polycrystals resisted up to several times as much.", "the_dilute_site": {"about": "In r²SCAN, PBEsol and RPBE, on r²SCAN's structures, scaled to each method's lattice, at a fixed length and at 0 K. A negative energy favours the boundary over the guest's lowest site in the bulk. In 20 tests, twice the area moved such an energy by about 0.04 eV on average (3 to 6% of the mean size), and by 0.2 eV at most. The lab check above isn't of these energies.", "sort": "in place of Rh", "distance_from_the_boundary's_plane_A": 1.32, "segregation_energy_eV": {"r²SCAN": -0.3, "PBEsol": -0.31, "RPBE": -0.29}}, "by_coverage": [{"guests_per_nm2": 1.19, "guests'_spacing_along_their_rows_and_between_those_A": [8.9, 9.4], "doubts": ["Some of these results are doubtful; see the notes after them."], "results": {"r²SCAN": {"specific_resistance_fOhm_m2": 0.249, "conductance_per_fOhm_m2": 1.487, "perfect_crystal's_ballistic_conductance_per_fOhm_m2": 2.36, "percent_of_channels_reflected": 37.0, "program's_estimate_of_the_k_sum's_error_in_the_conductance_percent": 0.9}, "PBEsol": {"specific_resistance_fOhm_m2": 0.256, "conductance_per_fOhm_m2": 1.466, "perfect_crystal's_ballistic_conductance_per_fOhm_m2": 2.35, "percent_of_channels_reflected": 37.6, "program's_estimate_of_the_k_sum's_error_in_the_conductance_percent": 0.9}, "LAK": {"specific_resistance_fOhm_m2": 0.242, "conductance_per_fOhm_m2": 1.51, "perfect_crystal's_ballistic_conductance_per_fOhm_m2": 2.38, "percent_of_channels_reflected": 36.5, "program's_estimate_of_the_k_sum's_error_in_the_conductance_percent": 0.9}}, "clean_boundary's_specific_resistance_fOhm_m2": {"r²SCAN": 0.194, "PBEsol": 0.201, "LAK": 0.186}, "added_resistance_fOhm_m2": {"r²SCAN": 0.055, "PBEsol": 0.055, "LAK": 0.056}, "added_as_percent_of_the_clean": {"r²SCAN": 28, "PBEsol": 27, "LAK": 30}, "agreement": "All 3 methods with a value have it raise the resistance, by 27% to 30%.", "in_r²SCAN": {"guest's_neighbours_within_1.25_times_its_shortest_bonds_A": {"Rh": [2.42, 2.58, 2.58, 2.58, 2.6, 2.6, 2.67, 2.67, 2.74, 2.74, 2.8]}, "widening_over_the_clean_boundary_A": -0.02, "grains'_slide_from_the_start_A": 0.01, "largest_change_in_a_distance_under_3.5_A_from_the_start_A": 0.01, "guest's_Bader_charge_e": 0.77}, "notes_on_the_results": {"doubts": ["In r²SCAN and PBEsol and LAK this cell or the clean one lacks the second, refined self-consistent run, so their difference is less sure."]}}, {"guests_per_nm2": 2.78, "guests'_spacing_along_their_rows_and_between_those_A": [6.0, 6.0], "doubts": ["Some of these results are doubtful; see the notes after them."], "results": {"r²SCAN": {"specific_resistance_fOhm_m2": 0.333, "conductance_per_fOhm_m2": 1.322, "perfect_crystal's_ballistic_conductance_per_fOhm_m2": 2.36, "percent_of_channels_reflected": 44.0, "program's_estimate_of_the_k_sum's_error_in_the_conductance_percent": 0.9}, "PBEsol": {"specific_resistance_fOhm_m2": 0.342, "conductance_per_fOhm_m2": 1.301, "perfect_crystal's_ballistic_conductance_per_fOhm_m2": 2.35, "percent_of_channels_reflected": 44.5, "program's_estimate_of_the_k_sum's_error_in_the_conductance_percent": 0.9}, "LAK": {"specific_resistance_fOhm_m2": 0.323, "conductance_per_fOhm_m2": 1.349, "perfect_crystal's_ballistic_conductance_per_fOhm_m2": 2.39, "percent_of_channels_reflected": 43.5, "program's_estimate_of_the_k_sum's_error_in_the_conductance_percent": 0.8}}, "clean_boundary's_specific_resistance_fOhm_m2": {"r²SCAN": 0.194, "PBEsol": 0.201, "LAK": 0.186}, "added_resistance_fOhm_m2": {"r²SCAN": 0.139, "PBEsol": 0.141, "LAK": 0.137}, "added_as_percent_of_the_clean": {"r²SCAN": 72, "PBEsol": 70, "LAK": 73}, "agreement": "All 3 methods with a value have it raise the resistance, by 70% to 73%.", "in_r²SCAN": {"guest's_neighbours_within_1.25_times_its_shortest_bonds_A": {"Rh": [2.42, 2.58, 2.58, 2.59, 2.61, 2.61, 2.66, 2.66, 2.74, 2.74, 2.8]}, "widening_over_the_clean_boundary_A": -0.04, "grains'_slide_from_the_start_A": 0.02, "largest_change_in_a_distance_under_3.5_A_from_the_start_A": 0.06, "guest's_Bader_charge_e": 0.76}, "notes_on_the_results": {"doubts": ["In r²SCAN and PBEsol and LAK this cell or the clean one lacks the second, refined self-consistent run, so their difference is less sure."]}}, {"guests_per_nm2": 8.35, "guests'_spacing_along_their_rows_and_between_those_A": [2.7, 4.5], "doubts": ["Some of these results are doubtful; see the notes after them."], "results": {"r²SCAN": {"specific_resistance_fOhm_m2": 0.526, "conductance_per_fOhm_m2": 1.052, "perfect_crystal's_ballistic_conductance_per_fOhm_m2": 2.35, "percent_of_channels_reflected": 55.3, "program's_estimate_of_the_k_sum's_error_in_the_conductance_percent": 0.7}, "PBEsol": {"specific_resistance_fOhm_m2": 0.531, "conductance_per_fOhm_m2": 1.044, "perfect_crystal's_ballistic_conductance_per_fOhm_m2": 2.34, "percent_of_channels_reflected": 55.4, "program's_estimate_of_the_k_sum's_error_in_the_conductance_percent": 0.8}, "LAK": {"specific_resistance_fOhm_m2": 0.519, "conductance_per_fOhm_m2": 1.065, "perfect_crystal's_ballistic_conductance_per_fOhm_m2": 2.38, "percent_of_channels_reflected": 55.3, "program's_estimate_of_the_k_sum's_error_in_the_conductance_percent": 0.7}}, "clean_boundary's_specific_resistance_fOhm_m2": {"r²SCAN": 0.194, "PBEsol": 0.201, "LAK": 0.186}, "added_resistance_fOhm_m2": {"r²SCAN": 0.332, "PBEsol": 0.33, "LAK": 0.333}, "added_as_percent_of_the_clean": {"r²SCAN": 171, "PBEsol": 164, "LAK": 179}, "agreement": "All 3 methods with a value have it raise the resistance, by 164% to 179%.", "in_r²SCAN": {"guest's_neighbours_within_1.25_times_its_shortest_bonds_A": {"Rh": [2.43, 2.43, 2.44, 2.45, 2.45, 2.51, 2.51, 2.77], "Si": [2.69, 2.69]}, "widening_over_the_clean_boundary_A": -0.24, "grains'_slide_from_the_start_A": 0.56, "largest_change_in_a_distance_under_3.5_A_from_the_start_A": 0.33, "guest's_Bader_charge_e": 0.99}, "notes_on_the_results": {"doubts": ["From its start at the searched site the grains slid by 0.6 Å, and neighbours' distances changed by up to 0.3 Å. So the boundary has changed its form, and the added resistance includes that.", "In r²SCAN and PBEsol and LAK this cell or the clean one lacks the second, refined self-consistent run, so their difference is less sure."]}}], "the_boundary": {"about": "In r²SCAN, for the clean boundary in the periodic bicrystal. A bond joins atoms within 3.24 Å. An atom is disturbed if its neighbours lie, as a root mean square, over a tenth of the shortest bond from their places in either grain.", "lattice_constants_A": [3.801, 3.801, 3.801], "energy_J_m2": 0.515, "excess_volume_A3_per_A2": 0.12, "repeat's_area_A2": 12.0, "the_boundary's_plane_is": "a mirror", "disturbed_atoms_per_nm2": 25.0, "net_bonds_missing_per_nm2": 8.3, "shortest_distances_A": {"bicrystal": {"Rh–Rh": 2.53}, "bulk": {"Rh–Rh": 2.69}}}, "structure_at_8.35_guests_per_nm2": {"guest's_place_among_the_atoms_between_counted_from_0": 8, "repeat_in_the_plane_A": [[2.6874, 0.0, 0.0], [1.3437, 4.4566, 0.0]], "lower_crystal": {"fills_the_heights_below_A": 2.925, "vectors_A": [[-2.6874, 0.0, 0.0], [1.3437, -4.4566, 0.0], [1.3437, -2.0257, 1.1459]], "atoms_A": [["Rh", 1.342, -0.02, 6.936]]}, "atoms_between_A": [["Rh", 1.342, 1.6, 3.511], ["Rh", 1.342, 4.033, 4.644], ["Rh", 2.685, 2.009, 5.794], ["Rh", 2.685, 4.431, 6.946], ["Rh", 1.342, 2.402, 8.06], ["Rh", 2.685, 0.409, 9.239], ["Rh", 2.686, 2.84, 10.397], ["Rh", 1.342, 0.765, 11.56], ["Si", 1.342, 3.394, 12.439], ["Rh", 2.686, 1.773, 13.683], ["Rh", 1.342, 3.83, 14.839], ["Rh", 1.342, 1.353, 15.987], ["Rh", 2.686, 3.374, 17.145], ["Rh", 2.686, 0.956, 18.281], ["Rh", 1.342, 2.983, 19.422], ["Rh", 1.342, 0.552, 20.57], ["Rh", 2.686, 2.579, 21.714], ["Rh", 2.686, 0.147, 22.862], ["Rh", 1.342, 2.17, 24.005]], "upper_crystal": {"fills_the_heights_above_A": 24.584, "vectors_A": [[2.6874, 0.0, 0.0], [-1.3437, 4.4566, 0.0], [-1.3437, 2.0257, 1.1459]], "atoms_A": [["Rh", 1.342, 0.551, 20.573]]}}, "run_times": ["r²SCAN relaxation between two leads, in our DFT code, 2 runs (31 atoms): 23 to 67 s each on 16 vCPUs (AMD EPYC).", "r²SCAN relaxation of a bicrystal and its third vector, in our DFT code (168 atoms): 160 s on 32 vCPUs (AMD EPYC).", "r²SCAN relaxation of a bicrystal and its third vector, in our DFT code (168 atoms): 12 s on one H200.", "r²SCAN relaxation between two leads, in our DFT code (217 atoms): 34 s on one H100.", "r²SCAN transmission in our DFT code, 2 runs (135 to 315 atoms): 102 to 489 s each on one H100.", "PBEsol transmission in our DFT code, 2 runs (135 to 315 atoms): 106 to 464 s each on one H100.", "LAK transmission in our DFT code, 2 runs (135 to 315 atoms): 102 to 641 s each on one H100.", "r²SCAN transmission in our DFT code, 2 runs (45 atoms): 220 to 458 s each on 16 vCPUs (AMD EPYC).", "PBEsol transmission in our DFT code, 2 runs (45 atoms): 191 to 368 s each on 16 vCPUs (AMD EPYC).", "LAK transmission in our DFT code, 2 runs (45 atoms): 434 to 866 s each on 16 vCPUs (AMD EPYC, Intel Xeon).", "r²SCAN relaxation of a bicrystal and its third vector, in our DFT code, 4 runs (24 to 72 atoms): 20 to 117 s each on 16 vCPUs (AMD EPYC, Intel Xeon).", "r²SCAN relaxation between two leads, in our DFT code (93 atoms): 119 s on 32 vCPUs (AMD EPYC)."]}